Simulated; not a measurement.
{"formula": "Pu3Au4Al2", "space_group": "C2/m", "property": "electric field gradients and quadrupole couplings", "method": {"name": "r²SCAN", "program": "dft", "known_error": "These runs use the DFT code's usual PAW data, as the ground state did."}, "notes": ["The gradients are for atoms at rest. Vzz is the tensor's principal value of largest size. A coupling is the size of eQVzz/h, for the isotope's tabulated quadrupole moment Q (Stone, IAEA, INDC(NDS)-0833, 2021). A site's number counts its element's sites in the structure's order.", "Spin–orbit coupling is left out, which can move the gradients at and beside Pu and Au. In our tests it moved some heavy elements' by next to nothing, and Bi's in Bi₂Se₃ by over half.", "The gradients are those of the magnetic state, whose order, uneven filling of the orbitals or slight distortion can give a site a gradient or an asymmetry that the structure's symmetry forbids. Where it makes a site's atoms differ, the largest is given. An NQR line leaves out the hyperfine field of that order, which would split it.", "The remaining notes are on the crystal's structure and ground state.", "A partly filled 5f shell has several states in r²SCAN, and a calculation can end in one that is up to 0.1 eV per atom above the lowest, with another gap and another ranking of the magnetic orders. In our tests, r²SCAN's volumes for metals with moments on plutonium ran from 6% too small to 10% too large.", "The ground state's moments on plutonium are the spins alone, without the orbital moments that spin–orbit coupling brings. The real moments on plutonium, and their order, may be quite different, and in many such metals they vanish.", "DFT can miss strong correlation in the 5f bands of plutonium, so the real states at the Fermi level may be quite different.", "r²SCAN can give a metal moments that are too large, or that the real one lacks, and can choose the wrong order."], "caution": "Some of these results are doubtful; see the notes after them.", "structure": {"cell": {"a": 10.973, "b": 4.556, "c": 10.74, "beta": 132.35}, "sites": [["Pu", "2a", 0, 0, 0], ["Pu", "4i", 0.0467, 0, 0.6841], ["Au", "4i", 0.3187, 0, 0.4055], ["Au", "4i", 0.3564, 0, 0.0732], ["Al", "4i", 0.3295, 0, 0.6684]], "relaxed_in": "r²SCAN", "starting_structure": "a calculated one from the Open Quantum Materials Database"}, "values": {"sites": {"Pu1": {"Vzz_1e21_V_per_m2": null}, "Pu2": {"Vzz_1e21_V_per_m2": null}, "Au1": {"Vzz_1e21_V_per_m2": 19.7, "asymmetry": 0.76, "Vzz_axis": "towards a neighbouring Al", "isotope": "197Au", "quadrupole_coupling_size_MHz": 260, "highest_NQR_line_MHz": 142}, "Au2": {"Vzz_1e21_V_per_m2": 38.8, "asymmetry": 0.49, "Vzz_axis": "at 85° to its shortest bond (to Al)", "isotope": "197Au", "quadrupole_coupling_size_MHz": 513, "highest_NQR_line_MHz": 266}, "Al": {"Vzz_1e21_V_per_m2": 2.55, "asymmetry": 0.55, "isotope": "27Al", "quadrupole_coupling_size_MHz": 9.04, "highest_NQR_line_MHz": 2.58}}}, "ground_state": {"method": "r²SCAN", "program": "dft", "energy_above_hull_meV_per_atom": 0, "magnetic_order": "antiferromagnetic", "kind_of_order_is_decided_in_this_method": false}, "notes_on_the_results": {"notes": ["In 10²¹ V/m², Vzz comes out as −19.3 (asymmetry 0.86) at Pu1 and +6.49 (asymmetry 0.89) at Pu2. That isn't given as a value, since the f shell may be partly filled, and this calculation can't be relied on for which of its orbitals are filled.", "By Löwdin's projections in the DFT code, Au1's d orbitals hold 9.52 electrons, and dxy + dx²−y² − (dxz + dyz)/2 − dz² is −0.02, with z along the axis of Vzz; Au2's d orbitals hold 9.54 electrons, and dxy + dx²−y² − (dxz + dyz)/2 − dz² is −0.04, with z along the axis of Vzz. These counts move charge from anions to cations, so they compare only between sites with like neighbours, and to about 0.03 electron. A positive imbalance makes Vzz more positive, but uneven p orbitals, which aren't counted, often outweigh it.", "The gradient at Au1 and Au2 is less sure than the known error says. Those of linear gold(I) were 11 to 38% too small, and those of square-planar gold(III) up to 1.9 mm/s off, most of all where the measured one is near zero.", "At Al, a coarser mesh of k-points may change the gradient by up to a quarter, or by 0.04 × 10²¹ V/m² where it is small.", "Where the asymmetry is near 1, Vzz's sign and axis say little.", "The remaining notes are on the crystal's structure and ground state.", "The crystal's relaxation moved far from the starting structure.", "The magnetic order is undecided, since the lowest states are too close to rank with confidence."]}, "run_times": {"this_property": ["r²SCAN single point with electric field gradients (18 atoms, 480 k-points, spin-polarised): 4.6 min on 16 vCPUs (Intel Xeon).", "r²SCAN single point with electric field gradients on a coarser k-mesh as a check (18 atoms, 225 k-points, spin-polarised): 3.4 min on 16 vCPUs (Intel Xeon).", "r²SCAN single point, with its SCF unconverged (18 atoms, 225 k-points, spin-polarised): 9.5 min on 16 vCPUs (Intel Xeon).", "r²SCAN single point (18 atoms, 225 k-points, spin-polarised): 7.1 min on 32 vCPUs (AMD EPYC).", "Together these used 8.4 vCPU-hours."]}}